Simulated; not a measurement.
{"formula": "Ir3Si5", "space_group": "P2_1/c", "property": "point defect", "of": {"defect": "Ga on Si's site", "site": ["Si", "4e", 0.4473, 0.2197, 0.3066]}, "method": {"name": "r²SCAN supercell at one k-point, searched from several starting structures in PBEsol, corrected for its size, and set against HSE06's band edges", "program": "VASP 6.6.1, with our DFT code for the band edges and the permittivity, and pydefect 0.10.1 for the correction", "known_error": "Twenty-four acceptors' levels were 0.26 eV from measured ones on average, and mostly too deep; formation energies were 0.5 eV off for Schottky and Frenkel pairs, nearly all in halides, and a like calculation of neutral oxygen vacancies was 0.8 eV off."}, "notes": ["This method can miss carriers that trap themselves on low-spin Co in its oxides, so it may miss one on Ir here, and a shallow level may in truth be deep.", "Only the nearest neighbours are listed, so longer bonds may be left out.", "The remaining notes are on the crystal's structure and ground state.", "In an intermetallic compound, boride, carbide or silicide of a transition metal, the gap in r²SCAN can be too wide as well as too narrow."], "structure": {"cell": {"a": 6.427, "b": 14.223, "c": 11.563, "beta": 116.51}, "sites": [["Ir", "4e", 0.0491, 0.2475, 0.2557], ["Ir", "4e", 0.0801, 0.5432, 0.2725], ["Ir", "4e", 0.2332, 0.6642, 0.9941], ["Ir", "4e", 0.236, 0.6662, 0.6329], ["Ir", "4e", 0.4283, 0.0983, 0.1111], ["Ir", "4e", 0.4324, 0.0933, 0.6033], ["Si", "4e", 0.0482, 0.1495, 0.0912], ["Si", "4e", 0.0732, 0.1573, 0.4316], ["Si", "4e", 0.1339, 0.1094, 0.6716], ["Si", "4e", 0.1387, 0.1133, 0.8912], ["Si", "4e", 0.2569, 0.5105, 0.924], ["Si", "4e", 0.2587, 0.5123, 0.7052], ["Si", "4e", 0.328, 0.5566, 0.165], ["Si", "4e", 0.3507, 0.5627, 0.5086], ["Si", "4e", 0.3827, 0.7482, 0.8562], ["Si", "4e", 0.4473, 0.2197, 0.3066]], "relaxed_in": "r²SCAN", "starting_structure": "a calculated one from the Materials Project"}, "values": {"host_band_gap_eV": 1.5, "stable_charges": [0, -1], "transition_levels": [{"charges": "0/-1", "above_valence_band_eV": 0.01, "below_conduction_band_eV": 1.49, "kind": "shallow acceptor"}], "formation_energy_with_fermi_level_at_valence_band_top_eV": {"0": 0.57, "-1": 0.59}, "formation_energy_with_fermi_level_in_mid_gap_eV": -0.16, "growth_for_these_energies": {"favours_the_defect": "most", "chemical_potentials_from_elements_at_0_K_eV": {"Ga": -0.19, "Si": -0.38}, "in_equilibrium_with": ["solid Ir₃Si₄ from the Materials Project", "solid Ir₄Ga₉ (structure by analogy)"]}}, "ground_state": {"method": "r²SCAN", "program": "our DFT code", "energy_above_hull_meV_per_atom": 0, "magnetic_order": "none"}, "notes_on_the_results": {"notes": ["Charges from +1 to −1 were calculated, in a supercell of 128 atoms whose images lie 11.6 Å apart. There, at one mean-value k-point, away from Γ, VASP relaxed eight defect structures with PBEsol, and then, with r²SCAN, the best at each charge that the defect held. A relaxation stops, often at its first step in the second functional, once it is predicted to gain under 4 meV more in the first or 8 meV in the second, and that gain is counted. One that runs out of steps may have up to 50 meV left. The size correction (after Kumagai and Oba) uses a static permittivity of 29 to 33 by axis. Of three sites it is on the one that is lowest at a charge of −1, by 0.10 and 0.23 eV in PBEsol. Its other charges were started only there, and on another site its levels may differ. Of the ten sites that Si has, only three were calculated.", "Aligned by the mean electrostatic potential, HSE06's valence-band top lies 0.29 eV below r²SCAN's, and its conduction-band bottom 0.11 eV above r²SCAN's, whose gap is 1.10 eV with the supercell's settings. These values leave out spin–orbit coupling, which narrows the ground state's gap by 0.06 eV. Unless it is said below, a deep level stays put while those edges move, so its depth changes by that edge's shift.", "The level (0/−1) is shallow: no deeper state of its hole was found by a search that began in PBEsol, and a hydrogen-like model with a calculated band mass of 0.96 free-electron masses binds it by roughly 0.013 eV.", "At a charge of −1, it has 3 Ir at 2.42 to 2.52 Å and 3 Si at 2.71 to 2.85 Å, where Si had 4 Ir at 2.39 to 2.80 Å and 3 Si at 2.60 to 2.84 Å.", "With the Fermi level less than 0.91 eV below the conduction-band bottom its energy is below zero, so it would form until it had pushed the Fermi level back."]}, "run_times": {"this_property": ["Our DFT code, r²SCAN single point (64 atoms, 12 k-points): 14 s on 16 vCPUs (AMD EPYC).", "Our DFT code, HSE06 single point with band energies (64 atoms, 6 k-points, bands at 3 k-points): 5.0 min on 32 vCPUs (AMD EPYC).", "Our DFT code, r²SCAN single point with band energies (64 atoms, 24 k-points, bands at 4 k-points): 25 s on 16 vCPUs (AMD EPYC).", "Our DFT code, r²SCAN DFPT Γ-point phonons, permittivity and Born charges with their ground state (64 atoms, 36 k-points, further k-points of its own for the field's response): 37 min on 16 vCPUs (AMD EPYC).", "pydefect, finite-size charge corrections, 7 runs: 2 to 3 s each on 4 vCPUs, summing to 18 s.", "Its runs, timed or not, include those on the perfect crystal, and any on an element, but not those behind its hull of competing phases."]}}